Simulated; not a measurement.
{"formula": "Ba4SrMn2O9", "space_group": "P321", "property": "infrared spectrum", "method": {"name": "r²SCAN+U (U = 1.7 eV on Mn), from the harmonic vibrations at Γ and the Born charges, with those charges from Berry phases, and with the electronic permittivity in HSE06", "program": "dft", "known_error": "In our tests of r²SCAN on 200 measured infrared and Raman lines of 41 crystals, half of the frequencies were within 1.6% and nine in ten within 7%, soft ones worst, but no intensity was compared with a measurement; none of those tests was on a magnet."}, "notes": ["In our tests HSE06's electronic permittivity was 5% below the measured one in MnO, and 7 to 25% below PBEsol+U's in four oxides.", "By symmetry, the optical modes are 22A1, seen in Raman spectra alone; 25A2, seen in infrared spectra alone; and 47E, seen in both Raman and infrared spectra.", "Only a few kinds of bond are examined in naming a mode's motion, so it may also stretch others.", "The lines are at their harmonic, transverse frequencies. Stability away from Γ wasn't calculated. Intensities are areas, averaged over directions and for a mole of the formula as it's written. A relative one has the largest as 100, and is null where symmetry forbids the line. Brackets give the direction of the field that is absorbed. Only the main shares of the kinetic energy are given.", "The remaining notes are on the crystal's structure and ground state.", "In our tests on oxides, the gap in r²SCAN with a U missed measured ones by 0.5 eV on average, and was about as often too wide as too narrow.", "r²SCAN+U can choose the wrong magnetic order, or give one to a crystal that really has none."], "values": {"infrared_active_lines": 72, "strongest_line_cm-1": 509, "its_intensity_km_per_mol": 2480, "total_intensity_km_per_mol": 11844, "highest_polar_longitudinal_frequency_cm-1": 622, "lines": [{"frequency_cm-1": 75, "symmetry": "E (⊥ c)", "relative_intensity": 0, "raman_active": true, "kinetic_energy": "Ba 96%"}, {"frequency_cm-1": 76, "symmetry": "A2 (∥ c)", "relative_intensity": 0, "raman_active": false, "kinetic_energy": "Ba 82%"}, {"frequency_cm-1": 77, "symmetry": "E (⊥ c)", "relative_intensity": 0, "raman_active": true, "kinetic_energy": "Ba 96%"}, {"frequency_cm-1": 79, "symmetry": "E (⊥ c)", "relative_intensity": 0, "raman_active": true, "kinetic_energy": "Ba 97%"}, {"frequency_cm-1": 79, "symmetry": "A1", "relative_intensity": null, "raman_active": true, "kinetic_energy": "Ba 93%"}, {"frequency_cm-1": 82, "symmetry": "A2 (∥ c)", "relative_intensity": 0, "raman_active": false, "kinetic_energy": "Ba 39%, Sr 21%, O 21%"}, {"frequency_cm-1": 82, "symmetry": "E (⊥ c)", "relative_intensity": 0, "raman_active": true, "kinetic_energy": "Ba 64%, Sr 30%"}, {"frequency_cm-1": 86, "symmetry": "A1", "relative_intensity": null, "raman_active": true, "kinetic_energy": "O 29%, Mn 29%, Sr 28%", "motion": "shifts Mn₂O₉ groups"}, {"frequency_cm-1": 87, "symmetry": "E (⊥ c)", "relative_intensity": 0, "raman_active": true, "kinetic_energy": "Ba 94%"}, {"frequency_cm-1": 89, "symmetry": "A2 (∥ c)", "relative_intensity": 0, "raman_active": false, "kinetic_energy": "Ba 77%"}, {"frequency_cm-1": 92, "symmetry": "E (⊥ c)", "relative_intensity": 0, "raman_active": true, "kinetic_energy": "Ba 66%, Sr 29%"}, {"frequency_cm-1": 96, "symmetry": "E (⊥ c)", "relative_intensity": 0, "raman_active": true, "kinetic_energy": "Ba 83%"}, {"frequency_cm-1": 98, "symmetry": "A1", "relative_intensity": null, "raman_active": true, "kinetic_energy": "Ba 97%"}, {"frequency_cm-1": 102, "symmetry": "E (⊥ c)", "relative_intensity": 0, "raman_active": true, "kinetic_energy": "Ba 86%"}, {"frequency_cm-1": 102, "symmetry": "A2 (∥ c)", "relative_intensity": 6, "raman_active": false, "kinetic_energy": "Ba 52%, Sr 18%, Mn 16%"}, {"frequency_cm-1": 108, "symmetry": "E (⊥ c)", "relative_intensity": 1, "raman_active": true, "kinetic_energy": "Ba 77%"}, {"frequency_cm-1": 108, "symmetry": "A2 (∥ c)", "relative_intensity": 2, "raman_active": false, "kinetic_energy": "Ba 85%"}, {"frequency_cm-1": 112, "symmetry": "A2 (∥ c)", "relative_intensity": 0, "raman_active": false, "kinetic_energy": "Ba 97%"}, {"frequency_cm-1": 113, "symmetry": "E (⊥ c)", "relative_intensity": 0, "raman_active": true, "kinetic_energy": "Ba 79%"}, {"frequency_cm-1": 113, "symmetry": "A1", "relative_intensity": null, "raman_active": true, "kinetic_energy": "Ba 95%"}, {"frequency_cm-1": 115, "symmetry": "A1", "relative_intensity": null, "raman_active": true, "kinetic_energy": "Ba 97%"}, {"frequency_cm-1": 120, "symmetry": "A2 (∥ c)", "relative_intensity": 0, "raman_active": false, "kinetic_energy": "Ba 94%"}, {"frequency_cm-1": 123, "symmetry": "E (⊥ c)", "relative_intensity": 3, "raman_active": true, "kinetic_energy": "Ba 75%, Sr 19%"}, {"frequency_cm-1": 134, "symmetry": "E (⊥ c)", "relative_intensity": 0, "raman_active": true, "kinetic_energy": "Sr 51%, Ba 37%"}, {"frequency_cm-1": 138, "symmetry": "E (⊥ c)", "relative_intensity": 1, "raman_active": true, "kinetic_energy": "Ba 57%, Sr 29%"}, {"frequency_cm-1": 145, "symmetry": "A2 (∥ c)", "relative_intensity": 0, "raman_active": false, "kinetic_energy": "O 87%", "motion": "turns Mn₂O₉ groups"}, {"frequency_cm-1": 146, "symmetry": "A1", "relative_intensity": null, "raman_active": true, "kinetic_energy": "Ba 83%, O 16%"}, {"frequency_cm-1": 146, "symmetry": "E (⊥ c)", "relative_intensity": 1, "raman_active": true, "kinetic_energy": "Ba 53%, Sr 37%"}, {"frequency_cm-1": 158, "symmetry": "A2 (∥ c)", "relative_intensity": 0, "raman_active": false, "kinetic_energy": "Ba 86%"}, {"frequency_cm-1": 164, "symmetry": "E (⊥ c)", "relative_intensity": 70, "raman_active": true, "kinetic_energy": "O 41%, Ba 31%, Mn 25%"}, {"frequency_cm-1": 177, "symmetry": "E (⊥ c)", "relative_intensity": 10, "raman_active": true, "kinetic_energy": "O 60%, Mn 29%", "motion": "turns Mn₂O₉ groups"}, {"frequency_cm-1": 180, "symmetry": "A2 (∥ c)", "relative_intensity": 0, "raman_active": false, "kinetic_energy": "O 92%", "motion": "turns Mn₂O₉ groups"}, {"frequency_cm-1": 186, "symmetry": "E (⊥ c)", "relative_intensity": 0, "raman_active": true, "kinetic_energy": "O 42%, Mn 40%", "motion": "shifts Mn₂O₉ groups"}, {"frequency_cm-1": 188, "symmetry": "E (⊥ c)", "relative_intensity": 0, "raman_active": true, "kinetic_energy": "O 46%, Mn 45%", "motion": "shifts Mn₂O₉ groups"}, {"frequency_cm-1": 190, "symmetry": "A1", "relative_intensity": null, "raman_active": true, "kinetic_energy": "O 84%, Ba 16%", "motion": "turns Mn₂O₉ groups"}, {"frequency_cm-1": 192, "symmetry": "E (⊥ c)", "relative_intensity": 0, "raman_active": true, "kinetic_energy": "O 58%, Mn 34%", "motion": "turns Mn₂O₉ groups"}, {"frequency_cm-1": 199, "symmetry": "E (⊥ c)", "relative_intensity": 0, "raman_active": true, "kinetic_energy": "O 56%, Mn 41%", "motion": "turns Mn₂O₉ groups"}, {"frequency_cm-1": 210, "symmetry": "A2 (∥ c)", "relative_intensity": 0, "raman_active": false, "kinetic_energy": "O 98%", "motion": "bends Mn₂O₉ groups"}, {"frequency_cm-1": 231, "symmetry": "A1", "relative_intensity": null, "raman_active": true, "kinetic_energy": "O 97%", "motion": "bends Mn₂O₉ groups"}, {"frequency_cm-1": 239, "symmetry": "A1", "relative_intensity": null, "raman_active": true, "kinetic_energy": "O 98%", "motion": "bends Mn₂O₉ groups"}, {"frequency_cm-1": 245, "symmetry": "A2 (∥ c)", "relative_intensity": 23, "raman_active": false, "kinetic_energy": "Sr 60%, O 30%"}, {"frequency_cm-1": 251, "symmetry": "A2 (∥ c)", "relative_intensity": 37, "raman_active": false, "kinetic_energy": "Sr 61%, O 31%"}, {"frequency_cm-1": 253, "symmetry": "A1", "relative_intensity": null, "raman_active": true, "kinetic_energy": "Sr 60%, O 32%"}, {"frequency_cm-1": 282, "symmetry": "E (⊥ c)", "relative_intensity": 0, "raman_active": true, "kinetic_energy": "O 89%", "motion": "bends Mn₂O₉ groups"}, {"frequency_cm-1": 288, "symmetry": "A2 (∥ c)", "relative_intensity": 0, "raman_active": false, "kinetic_energy": "O 100%", "motion": "bends Mn₂O₉ groups"}, {"frequency_cm-1": 292, "symmetry": "E (⊥ c)", "relative_intensity": 2, "raman_active": true, "kinetic_energy": "O 91%", "motion": "bends Mn₂O₉ groups"}, {"frequency_cm-1": 298, "symmetry": "E (⊥ c)", "relative_intensity": 0, "raman_active": true, "kinetic_energy": "O 91%", "motion": "bends Mn₂O₉ groups"}, {"frequency_cm-1": 315, "symmetry": "A2 (∥ c)", "relative_intensity": 0, "raman_active": false, "kinetic_energy": "O 100%", "motion": "bends Mn₂O₉ groups"}, {"frequency_cm-1": 319, "symmetry": "A1", "relative_intensity": null, "raman_active": true, "kinetic_energy": "O 99%", "motion": "bends Mn₂O₉ groups"}, {"frequency_cm-1": 324, "symmetry": "E (⊥ c)", "relative_intensity": 0, "raman_active": true, "kinetic_energy": "O 57%, Mn 42%"}, {"frequency_cm-1": 328, "symmetry": "E (⊥ c)", "relative_intensity": 0, "raman_active": true, "kinetic_energy": "O 67%, Mn 33%"}, {"frequency_cm-1": 330, "symmetry": "A1", "relative_intensity": null, "raman_active": true, "kinetic_energy": "Mn 53%, O 46%", "motion": "bends Mn₂O₉ groups"}, {"frequency_cm-1": 336, "symmetry": "A2 (∥ c)", "relative_intensity": 0, "raman_active": false, "kinetic_energy": "Mn 60%, O 40%", "motion": "bends Mn₂O₉ groups"}, {"frequency_cm-1": 338, "symmetry": "E (⊥ c)", "relative_intensity": 0, "raman_active": true, "kinetic_energy": "O 78%, Mn 21%", "motion": "bends Mn₂O₉ groups"}, {"frequency_cm-1": 338, "symmetry": "A1", "relative_intensity": null, "raman_active": true, "kinetic_energy": "Mn 52%, O 48%", "motion": "bends Mn₂O₉ groups"}, {"frequency_cm-1": 350, "symmetry": "E (⊥ c)", "relative_intensity": 2, "raman_active": true, "kinetic_energy": "O 90%", "motion": "bends Mn₂O₉ groups"}, {"frequency_cm-1": 352, "symmetry": "E (⊥ c)", "relative_intensity": 0, "raman_active": true, "kinetic_energy": "O 82%, Mn 17%", "motion": "bends Mn₂O₉ groups"}, {"frequency_cm-1": 356, "symmetry": "E (⊥ c)", "relative_intensity": 0, "raman_active": true, "kinetic_energy": "O 90%", "motion": "bends Mn₂O₉ groups"}, {"frequency_cm-1": 361, "symmetry": "E (⊥ c)", "relative_intensity": 0, "raman_active": true, "kinetic_energy": "O 90%", "motion": "bends Mn₂O₉ groups"}, {"frequency_cm-1": 363, "symmetry": "E (⊥ c)", "relative_intensity": 0, "raman_active": true, "kinetic_energy": "O 92%", "motion": "bends Mn₂O₉ groups"}, {"frequency_cm-1": 365, "symmetry": "E (⊥ c)", "relative_intensity": 0, "raman_active": true, "kinetic_energy": "O 94%", "motion": "bends Mn₂O₉ groups"}, {"frequency_cm-1": 389, "symmetry": "A2 (∥ c)", "relative_intensity": 28, "raman_active": false, "kinetic_energy": "O 64%, Mn 36%", "motion": "bends Mn₂O₉ groups"}, {"frequency_cm-1": 400, "symmetry": "A2 (∥ c)", "relative_intensity": 72, "raman_active": false, "kinetic_energy": "O 51%, Mn 48%", "motion": "bends Mn₂O₉ groups"}, {"frequency_cm-1": 404, "symmetry": "A1", "relative_intensity": null, "raman_active": true, "kinetic_energy": "O 61%, Mn 38%", "motion": "bends Mn₂O₉ groups"}, {"frequency_cm-1": 409, "symmetry": "E (⊥ c)", "relative_intensity": 0, "raman_active": true, "kinetic_energy": "O 97%", "motion": "stretches Mn–O antisymmetrically"}, {"frequency_cm-1": 412, "symmetry": "E (⊥ c)", "relative_intensity": 0, "raman_active": true, "kinetic_energy": "O 98%"}, {"frequency_cm-1": 419, "symmetry": "E (⊥ c)", "relative_intensity": 3, "raman_active": true, "kinetic_energy": "O 91%", "motion": "stretches Mn–O antisymmetrically"}, {"frequency_cm-1": 425, "symmetry": "E (⊥ c)", "relative_intensity": 5, "raman_active": true, "kinetic_energy": "O 97%", "motion": "bends Mn₂O₉ groups"}, {"frequency_cm-1": 428, "symmetry": "A2 (∥ c)", "relative_intensity": 20, "raman_active": false, "kinetic_energy": "O 82%", "motion": "stretches Mn–O"}, {"frequency_cm-1": 430, "symmetry": "E (⊥ c)", "relative_intensity": 5, "raman_active": true, "kinetic_energy": "O 95%", "motion": "bends Mn₂O₉ groups"}, {"frequency_cm-1": 437, "symmetry": "A2 (∥ c)", "relative_intensity": 6, "raman_active": false, "kinetic_energy": "O 83%", "motion": "stretches Mn–O"}, {"frequency_cm-1": 439, "symmetry": "E (⊥ c)", "relative_intensity": 1, "raman_active": true, "kinetic_energy": "O 95%", "motion": "bends Mn₂O₉ groups"}, {"frequency_cm-1": 448, "symmetry": "E (⊥ c)", "relative_intensity": 18, "raman_active": true, "kinetic_energy": "O 85%, Mn 15%", "motion": "stretches Mn–O"}, {"frequency_cm-1": 453, "symmetry": "E (⊥ c)", "relative_intensity": 8, "raman_active": true, "kinetic_energy": "O 91%", "motion": "stretches Mn–O"}, {"frequency_cm-1": 458, "symmetry": "A1", "relative_intensity": null, "raman_active": true, "kinetic_energy": "O 90%", "motion": "bends Mn₂O₉ groups"}, {"frequency_cm-1": 465, "symmetry": "E (⊥ c)", "relative_intensity": 27, "raman_active": true, "kinetic_energy": "O 85%, Mn 15%", "motion": "stretches Mn–O"}, {"frequency_cm-1": 468, "symmetry": "E (⊥ c)", "relative_intensity": 7, "raman_active": true, "kinetic_energy": "O 90%"}, {"frequency_cm-1": 470, "symmetry": "A2 (∥ c)", "relative_intensity": 3, "raman_active": false, "kinetic_energy": "O 96%", "motion": "bends Mn₂O₉ groups"}, {"frequency_cm-1": 470, "symmetry": "A1", "relative_intensity": null, "raman_active": true, "kinetic_energy": "O 80%, Mn 15%", "motion": "stretches Mn–O"}, {"frequency_cm-1": 481, "symmetry": "E (⊥ c)", "relative_intensity": 0, "raman_active": true, "kinetic_energy": "O 82%, Mn 18%", "motion": "stretches Mn–O antisymmetrically"}, {"frequency_cm-1": 489, "symmetry": "A1", "relative_intensity": null, "raman_active": true, "kinetic_energy": "O 87%", "motion": "bends Mn₂O₉ groups"}, {"frequency_cm-1": 496, "symmetry": "E (⊥ c)", "relative_intensity": 7, "raman_active": true, "kinetic_energy": "O 91%", "motion": "stretches Mn–O antisymmetrically"}, {"frequency_cm-1": 509, "symmetry": "E (⊥ c)", "relative_intensity": 100, "raman_active": true, "kinetic_energy": "O 73%, Mn 27%", "motion": "stretches Mn–O"}, {"frequency_cm-1": 516, "symmetry": "A1", "relative_intensity": null, "raman_active": true, "kinetic_energy": "O 63%, Mn 37%", "motion": "stretches Mn–O symmetrically"}, {"frequency_cm-1": 536, "symmetry": "A2 (∥ c)", "relative_intensity": 0, "raman_active": false, "kinetic_energy": "O 73%, Mn 26%", "motion": "stretches Mn–O symmetrically"}, {"frequency_cm-1": 550, "symmetry": "E (⊥ c)", "relative_intensity": 2, "raman_active": true, "kinetic_energy": "O 65%, Mn 34%", "motion": "stretches Mn–O"}, {"frequency_cm-1": 554, "symmetry": "A1", "relative_intensity": null, "raman_active": true, "kinetic_energy": "O 78%, Mn 22%", "motion": "stretches Mn–O symmetrically"}, {"frequency_cm-1": 556, "symmetry": "A2 (∥ c)", "relative_intensity": 0, "raman_active": false, "kinetic_energy": "O 99%", "motion": "stretches Mn–O"}, {"frequency_cm-1": 564, "symmetry": "A1", "relative_intensity": null, "raman_active": true, "kinetic_energy": "O 89%", "motion": "stretches Mn–O"}, {"frequency_cm-1": 574, "symmetry": "A2 (∥ c)", "relative_intensity": 1, "raman_active": false, "kinetic_energy": "O 93%", "motion": "stretches Mn–O"}, {"frequency_cm-1": 585, "symmetry": "E (⊥ c)", "relative_intensity": 0, "raman_active": true, "kinetic_energy": "O 75%, Mn 24%", "motion": "stretches Mn–O"}, {"frequency_cm-1": 605, "symmetry": "A1", "relative_intensity": null, "raman_active": true, "kinetic_energy": "O 95%", "motion": "stretches Mn–O symmetrically"}, {"frequency_cm-1": 611, "symmetry": "A2 (∥ c)", "relative_intensity": 1, "raman_active": false, "kinetic_energy": "O 91%", "motion": "stretches Mn–O symmetrically"}, {"frequency_cm-1": 619, "symmetry": "A1", "relative_intensity": null, "raman_active": true, "kinetic_energy": "O 99%", "motion": "stretches Mn–O symmetrically"}]}, "structure": {"cell": {"a": 10.116, "c": 8.438}, "sites": [["Ba", "3e", 0.3612, 0, 0], ["Ba", "3f", 0.3257, 0, 0.5], ["Ba", "6g", 0.0305, 0.6919, 0.7386], ["Sr", "1a", 0, 0, 0], ["Sr", "2d", "1/3", "2/3", 0.2474], ["Mn", "2c", 0, 0, 0.3472], ["Mn", "2d", "1/3", "2/3", 0.591], ["Mn", "2d", "1/3", "2/3", 0.9], ["O", "3f", 0.8567, 0, 0.5], ["O", "6g", 0.007, 0.1628, 0.2221], ["O", "6g", 0.1801, 0.5261, 0.7467], ["O", "6g", 0.1835, 0.6807, 0.0254], ["O", "6g", 0.1833, 0.6769, 0.4681]], "relaxed_in": "r²SCAN+U (U = 1.7 eV on Mn)", "starting_structure": "a guess, made by putting other elements into another crystal's structure, and relaxing or resizing it with learned potentials"}, "ground_state": {"method": "r²SCAN+U", "program": "dft", "energy_above_hull_meV_per_atom": 0, "magnetic_order": "antiferromagnetic"}, "notes_on_the_results": {"notes": ["The Born charges, as means over directions and each element's atoms, are 2.83 for Ba, 2.54 for Sr, 3.43 for Mn and −2.30 for O. A line's dipole needn't follow from the mean Born charges, since their principal values run from 1.84 to 3.78 for Ba, from 1.67 to 4.25 for Sr, from 2.83 to 4.62 for Mn and from −3.46 to −1.36 for O."]}, "run_times": {"this_property": ["r²SCAN+U finite-difference Γ-point phonons with their ground state (48 atoms, 36 k-points, spin-polarised): 2.1 h on 16 vCPUs (Intel Xeon).", "r²SCAN+U single point with Berry-phase polarisation, 49 runs (48 atoms, 36 k-points, spin-polarised): 45 s to 3.9 min each on 16 vCPUs (Intel Xeon), summing to 84 min.", "HSE06 single point (48 atoms, 9 k-points, spin-polarised): 2.2 min on 16 vCPUs (Intel Xeon).", "HSE06 DFPT permittivity and Born charges with their ground state (48 atoms, 9 k-points, further k-points of its own for the field's response, spin-polarised): 27 min on 32 vCPUs (Intel Xeon).", "Together these used 70 vCPU-hours."]}}